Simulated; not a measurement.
{"formula": "C8H9N3O2", "space_group": "P-1", "property": "spin–orbit splittings at the band edges", "method": {"name": "r²SCAN with spin–orbit coupling", "program": "dft", "known_error": "In our tests on 11 semiconductors with no atom heavier than tellurium, r²SCAN's split-off energies were typically 5% under the measured ones (in Carrier and Wei, arXiv:cond-mat/0403409), while its gaps are usually too narrow, and its spin splittings have had only one test against measurement (Sakano et al., arXiv:1205.3005)."}, "notes": ["The bands, and so the gap, were made self-consistent with spin–orbit coupling, with no atom moved.", "The crystal has an inversion, which with time reversal keeps every level twofold, so no band's spins are split.", "Coordinates of k are in the reciprocal axes of the conventional cell.", "The remaining notes are on the crystal's structure and ground state.", "In a crystal of molecules, the gap in r²SCAN+rVV10 was typically 35 to 45% narrower than by G₀W₀ in our tests."], "values": {"r²SCAN_gap_without_the_coupling_eV": 3.5, "r²SCAN_gap_with_the_coupling_eV": 3.5, "valence_top_at": "zone-boundary point k = (0.5, 0.5, 0.5)", "conduction_bottom_at": "zone-boundary point k = (0, 0.5, 0)", "valence_spin_splitting_meV": 0, "valence_spin_splitting_coefficient_α_eV_Å": 0, "conduction_spin_splitting_meV": 0, "conduction_spin_splitting_coefficient_α_eV_Å": 0}, "structure": {"cell": {"a": 3.763, "b": 8.818, "c": 12.5, "alpha": 70.06, "beta": 81.5, "gamma": 78.68}, "sites": [["C", "2i", 0.0115, 0.1913, 0.2082], ["C", "2i", 0.0389, 0.9143, 0.6835], ["C", "2i", 0.1439, 0.0152, 0.8164], ["C", "2i", 0.2323, 0.1362, 0.8531], ["C", "2i", 0.2364, 0.189, 0.6235], ["C", "2i", 0.3136, 0.2762, 0.7691], ["C", "2i", 0.3415, 0.3455, 0.4301], ["C", "2i", 0.4018, 0.3937, 0.9051], ["H", "2i", 0.0156, 0.9091, 0.6001], ["H", "2i", 0.0931, 0.31, 0.185], ["H", "2i", 0.1376, 0.4512, 0.4314], ["H", "2i", 0.1368, 0.3756, 0.9524], ["H", "2i", 0.2249, 0.1179, 0.9434], ["H", "2i", 0.3589, 0.3231, 0.3492], ["H", "2i", 0.3942, 0.7077, 0.0528], ["H", "2i", 0.3967, 0.6355, 0.5547], ["H", "2i", 0.4692, 0.5095, 0.9025], ["O", "2i", 0.2366, 0.199, 0.5153], ["O", "2i", 0.3947, 0.4062, 0.7884], ["N", "2i", 0.0533, 0.8691, 0.8735], ["N", "2i", 0.1388, 0.0479, 0.699], ["N", "2i", 0.3229, 0.3013, 0.6551]], "relaxed_in": "r²SCAN+rVV10", "starting_structure": "a measured one from the Crystallography Open Database"}, "ground_state": {"method": "r²SCAN+rVV10", "program": "dft", "energy_above_hull_meV_per_atom": 256, "magnetic_order": "none"}, "notes_on_the_results": {"notes": ["Without the coupling, neither edge is a threefold level that lies clear of the other bands, so no split-off energy is given."]}, "run_times": {"this_property": ["r²SCAN single point, 2 runs (44 atoms): 6 s (30 k-points) and 16 s (120 k-points) on 16 vCPUs (AMD EPYC).", "r²SCAN single point with band energies, 3 runs (44 atoms, 30 k-points): from 9 s (bands at 15 k-points) to 22 s (bands at 140 k-points) on 16 vCPUs (AMD EPYC), summing to 46 s.", "r²SCAN+SOC single point with band energies (44 atoms, 30 k-points, with a search for the band edges over many further k-points): 30 s on 16 vCPUs (AMD EPYC).", "Together these used 26 vCPU-minutes."]}}